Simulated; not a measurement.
{"material": "amorphous SiO₂/largely crystalline HfO₂ with an oxide layer of 50% Ag and 50% Y, at 10.9×10¹⁴ cations/cm²", "family": "thinner and thicker dipole layers between amorphous silica and largely crystalline hafnia", "design": {"dopant": "Ag", "codopant": "Y", "share": 50, "cations": 12}, "added_cations_1e14_per_cm2": {"Ag": 5.44, "Y": 5.44}, "method": "Learned potentials made this structure. NEP89 quenched the two films, and PET-MAD relaxed them, and then, with every mass set to 25 u, melted the middle of the stack at 5000 K, held it at 3200 K for 4.5 ps, cooled it to 1400 K in 9 ps and then to 100 K, and relaxed it. r²SCAN at 500 eV (PAW, Γ point, dipole correction) then relaxed it for up to 12 steps, towards 0.12 eV/Å. Atoms tagged 0 stayed where the potentials put them, and those tagged 2 moved as one body. The undoped stacks' and crystalline oxides' values were calculated beforehand in the DFT code, with the same PAW files. A threshold shift is the vacuum step of a blank, which is the same stack with a layer of HfO₂, less this stack's. The blank's layer has as many cations as this one. What HSE06 adds to the blank is taken from a blank with eight. No cell was tested for whether bonds still join the silica to the hafnia.", "check_against_measurements": "At this dose the method failed its check. With La, Al and Y, mean shifts from the blank were 0.37 V off, where predicting no shift gives 0.29, though the three came out in the measured order. From the stack with no layer, which wasn't the check's zero, they were 0.20 V off. The measured values were interpolated or scaled from other doses, and the other elements and quantities are unchecked at this one. No measured shift was compared for Ag. Measured with Y alone, in other stacks: −0.14 V for 0.1 nm of its oxide, and −0.22 V for 0.7 nm (Zheng et al., IEEE Transactions on Electron Devices, 2022).", "limits": "There is no silicon channel, gate metal or fixed charge, and the layer was put at the interface by hand. The potentials have no explicit long-range electrostatics. PET-MAD's energies favour large dipoles more than r²SCAN's do, so it probably exaggerates differences between layers. The slab's free faces can set its gap. The melt's height is fixed by an assumed volume for each oxide, which the added thickness mostly repeats.", "note": "This is one small glass. Its step scatters from glass to glass by 0.6 to 1.2 V, depending on the layer, so only the mean of many is a prediction. A state's shares are as the DFT code divides it among the atoms, and another division would give other shares.", "zero_of_the_shifts": "The blank only adds HfO₂ to HfO₂, which should shift nothing, yet its vacuum step lies 0.41 ± 0.05 V from that of the stack with no layer, for an unknown cause. So the zero of these shifts is unsure by about that much, and those from the blank were mostly more negative than the measured ones.", "threshold_shift_of_all_cells_V": {"mean": -1.019, "standard_error": 0.088, "cells": 117, "mean_from_the_stack_with_no_layer": -0.579}, "r2SCAN": {"vacuum_step_hafnia_less_silica_eV": -0.445, "slab_gap_eV": 2.335, "highest_filled_state_shares": {"O": 0.42, "Si": 0.01, "Hf": 0.02, "Ag": 0.55, "Y": 0.0}, "lowest_empty_state_shares": {"O": 0.43, "Si": 0.04, "Hf": 0.01, "Ag": 0.49, "Y": 0.02}, "threshold_shift_V": -0.913, "largest_force_left_eV_per_angstrom": 0.089, "dopants": {"Ag": {"effective_coordination_number": 2.81, "oxygen_bond_angstrom": 2.323, "share_of_its_oxygens_on_Si": 0.65, "share_of_its_oxygens_on_Hf": 0.24}, "Y": {"effective_coordination_number": 5.23, "oxygen_bond_angstrom": 2.266, "share_of_its_oxygens_on_Si": 0.58, "share_of_its_oxygens_on_Hf": 0.33}}, "Si_O_Si_bridges": 41, "oxygens_on_one_Si": 14, "O_O_bonds": 0}, "structure_from_the_learned_potentials": {"cell_angstrom": [10.5, 10.5, 30.0], "elements": "O Si O Si O O O Si Si Si Si O O O O O O O Si O O O O O O O O Si Si O O O Si Si Si Si O O O O O Si O Si Si O O Si O O O Si Si Si O O Si O O O O O O O O O O Si Si O O Si O O O O Hf O Hf O Hf O O O O O O O Hf O O O O Hf O Hf Hf Hf Hf Hf O O O O O O O O Hf Hf O O O O O O O O Hf Hf O O Hf O Hf O O Hf O Hf O Hf O O Hf O Hf O Hf Hf O Hf O O Ag Y O Y Y O O Ag Ag Ag O O O O O O Ag O Y Y Y O Ag O", "tags": "111000110111011110001100110111010010110011110001111000000001000001000001122112111111121221121221221122221211112111222112122222222112112122121122111111111111111111111111", "positions_angstrom": [[5.06, 3.196, 12.009], [6.628, 2.57, 16.263], [6.147, 2.62, 9.568], [8.991, 2.382, 6.327], [5.299, 9.043, 7.226], [9.316, 6.219, 5.241], [2.86, 10.038, 12.929], [7.716, 0.742, 11.537], [4.609, 7.704, 7.809], [4.824, 6.443, 13.019], [3.531, 9.038, 14.056], [1.883, 0.133, 10.458], [9.418, 9.768, 7.588], [7.891, 1.712, 12.781], [6.911, 5.582, 9.554], [5.595, 6.356, 11.573], [4.286, 5.152, 9.596], [3.86, 3.095, 8.114], [1.38, 1.75, 6.686], [6.755, 5.609, 5.233], [5.86, 5.615, 13.937], [4.914, 7.608, 9.388], [10.026, 8.776, 5.24], [5.055, 3.831, 5.974], [4.317, 9.896, 15.189], [8.382, 1.393, 10.132], [8.08, 2.36, 7.681], [5.471, 6.186, 10.004], [9.77, 5.758, 11.561], [9.642, 7.375, 11.914], [10.437, 7.407, 7.438], [6.046, 0.732, 11.284], [5.292, 5.45, 5.907], [2.692, 6.386, 6.258], [2.75, 0.985, 9.42], [8.342, 5.941, 8.867], [8.625, 4.887, 12.23], [9.576, 5.556, 9.871], [0.071, 2.704, 6.599], [8.96, 0.892, 5.622], [2.025, 4.081, 9.77], [1.654, 0.243, 12.093], [3.369, 5.731, 12.84], [9.746, 8.926, 11.43], [9.948, 10.167, 6.09], [8.339, 5.241, 7.426], [8.464, 3.611, 5.408], [7.32, 1.679, 8.926], [8.322, 9.725, 11.612], [0.332, 9.778, 12.283], [7.457, 3.274, 15.05], [4.161, 2.634, 6.592], [5.199, 0.071, 7.741], [8.218, 5.172, 5.807], [0.951, 0.298, 6.088], [2.693, 2.35, 5.92], [10.4, 7.28, 5.808], [2.547, 5.174, 7.351], [3.906, 0.121, 8.719], [10.21, 8.82, 9.862], [8.208, 7.57, 8.707], [5.4, 6.366, 7.274], [3.919, 6.022, 5.224], [6.625, 0.3, 8.448], [1.715, 1.569, 8.249], [3.637, 1.942, 10.445], [4.995, 1.237, 6.615], [9.597, 8.398, 8.438], [3.162, 4.442, 8.679], [3.12, 7.67, 7.152], [1.366, 6.71, 5.406], [5.23, 2.104, 10.842], [5.862, 4.563, 19.234], [1.853, 9.729, 24.772], [1.854, 6.231, 24.776], [1.907, 4.252, 14.759], [4.26, 4.568, 20.506], [1.851, 2.729, 24.773], [9.944, 7.372, 17.041], [0.252, 6.204, 21.146], [4.102, 1.065, 20.642], [2.449, 8.185, 19.42], [0.4, 4.397, 19.134], [5.527, 6.36, 21.076], [5.059, 1.328, 18.892], [4.258, 4.482, 22.763], [8.313, 5.89, 20.32], [9.507, 4.487, 22.762], [3.003, 7.98, 24.348], [4.939, 9.73, 21.069], [10.285, 9.697, 20.906], [9.511, 7.979, 22.763], [1.432, 6.624, 17.312], [3.0, 0.98, 24.345], [6.778, 0.982, 22.959], [1.568, 6.193, 19.414], [0.417, 9.729, 23.243], [5.668, 6.231, 23.247], [4.176, 7.898, 20.569], [9.246, 7.817, 20.673], [9.504, 0.986, 22.76], [1.533, 4.482, 22.958], [9.544, 9.733, 24.711], [9.542, 2.734, 24.712], [5.015, 2.94, 16.187], [9.546, 6.231, 24.718], [7.764, 0.754, 19.56], [8.043, 6.7, 17.512], [1.111, 9.751, 18.734], [9.606, 4.43, 20.686], [6.782, 4.482, 22.957], [2.357, 0.563, 19.846], [0.267, 2.657, 21.121], [2.995, 6.178, 20.884], [4.254, 0.981, 22.762], [7.105, 6.231, 24.776], [4.295, 9.732, 24.72], [2.508, 9.91, 17.376], [6.707, 2.513, 19.393], [8.249, 0.982, 24.344], [10.188, 9.312, 17.16], [4.295, 6.229, 24.716], [8.254, 7.98, 24.347], [1.538, 7.98, 22.957], [3.0, 4.479, 24.347], [7.101, 2.733, 24.774], [6.785, 7.98, 22.958], [5.664, 2.732, 23.246], [7.104, 9.73, 24.773], [9.401, 1.086, 20.566], [0.093, 1.141, 18.921], [5.666, 9.73, 23.248], [5.006, 7.591, 18.739], [7.556, 8.255, 19.888], [0.415, 2.732, 23.244], [4.206, 6.139, 16.182], [8.252, 4.482, 24.346], [1.529, 0.98, 22.956], [1.605, 2.61, 19.227], [0.417, 6.232, 23.247], [5.475, 2.701, 21.126], [6.749, 6.541, 19.131], [4.26, 7.987, 22.766], [4.291, 2.731, 24.715], [6.249, 0.347, 14.078], [3.336, 7.841, 17.023], [0.729, 5.276, 12.088], [4.119, 0.905, 16.91], [6.94, 3.912, 13.038], [10.445, 7.654, 19.081], [2.429, 8.105, 14.797], [6.4, 6.159, 16.108], [10.451, 3.183, 9.583], [8.868, 4.845, 15.355], [4.622, 8.034, 13.344], [6.539, 0.931, 16.272], [7.383, 3.039, 17.607], [3.02, 2.904, 20.626], [8.272, 2.966, 20.606], [2.482, 2.352, 17.48], [0.181, 3.022, 14.044], [1.503, 1.823, 12.445], [2.6, 3.822, 11.937], [1.44, 6.238, 14.114], [3.258, 4.283, 16.541], [10.053, 6.583, 15.21], [8.245, 10.402, 17.388], [2.99, 4.77, 18.796]]}, "structure_after_r2SCAN": {"cell_angstrom": [10.5, 10.5, 30.0], "elements": "O Si O Si O O O Si Si Si Si O O O O O O O Si O O O O O O O O Si Si O O O Si Si Si Si O O O O O Si O Si Si O O Si O O O Si Si Si O O Si O O O O O O O O O O Si Si O O Si O O O O Hf O Hf O Hf O O O O O O O Hf O O O O Hf O Hf Hf Hf Hf Hf O O O O O O O O Hf Hf O O O O O O O O Hf Hf O O Hf O Hf O O Hf O Hf O Hf O O Hf O Hf O Hf Hf O Hf O O Ag Y O Y Y O O Ag Ag Ag O O O O O O Ag O Y Y Y O Ag O", "tags": "111000110111011110001100110111010010110011110001111000000001000001000001122112111111121221121221221122221211112111222112122222222112112122121122111111111111111111111111", "positions_angstrom": [[5.026, 3.175, 11.994], [6.494, 2.581, 16.16], [6.123, 2.621, 9.556], [8.991, 2.382, 6.327], [5.299, 9.043, 7.226], [9.316, 6.219, 5.241], [2.837, 10.076, 12.835], [7.671, 0.721, 11.508], [4.609, 7.704, 7.809], [4.786, 6.47, 12.96], [3.483, 9.056, 13.95], [1.834, 0.101, 10.403], [9.418, 9.768, 7.588], [7.841, 1.675, 12.763], [6.91, 5.579, 9.536], [5.606, 6.347, 11.546], [4.305, 5.165, 9.548], [3.86, 3.095, 8.114], [1.38, 1.75, 6.686], [6.755, 5.609, 5.233], [5.805, 5.629, 13.886], [4.921, 7.619, 9.383], [10.026, 8.776, 5.24], [5.055, 3.831, 5.974], [4.261, 9.885, 15.105], [8.366, 1.407, 10.133], [8.08, 2.36, 7.681], [5.475, 6.188, 9.978], [9.736, 5.754, 11.532], [9.552, 7.361, 11.893], [10.437, 7.407, 7.438], [6.013, 0.714, 11.226], [5.292, 5.45, 5.907], [2.692, 6.386, 6.258], [2.735, 0.97, 9.41], [8.342, 5.941, 8.867], [8.612, 4.831, 12.171], [9.578, 5.554, 9.854], [0.071, 2.704, 6.599], [8.96, 0.892, 5.622], [2.038, 4.079, 9.784], [1.584, 0.231, 12.03], [3.33, 5.792, 12.75], [9.695, 8.903, 11.409], [9.948, 10.167, 6.09], [8.339, 5.241, 7.426], [8.464, 3.611, 5.408], [7.308, 1.689, 8.92], [8.274, 9.705, 11.557], [0.288, 9.744, 12.259], [7.352, 3.251, 14.956], [4.161, 2.634, 6.592], [5.199, 0.071, 7.741], [8.218, 5.172, 5.807], [0.951, 0.298, 6.088], [2.693, 2.35, 5.92], [10.4, 7.28, 5.808], [2.547, 5.174, 7.351], [3.906, 0.121, 8.719], [10.21, 8.802, 9.859], [8.208, 7.57, 8.707], [5.4, 6.366, 7.274], [3.919, 6.022, 5.224], [6.625, 0.3, 8.448], [1.715, 1.569, 8.249], [3.607, 1.916, 10.441], [4.995, 1.237, 6.615], [9.597, 8.398, 8.438], [3.162, 4.442, 8.679], [3.12, 7.67, 7.152], [1.366, 6.71, 5.406], [5.193, 2.092, 10.82], [5.7, 4.551, 19.088], [1.671, 9.711, 24.601], [1.672, 6.214, 24.605], [1.922, 4.133, 14.444], [4.092, 4.553, 20.337], [1.669, 2.711, 24.601], [9.811, 7.364, 16.875], [0.096, 6.184, 20.972], [3.923, 1.054, 20.481], [2.285, 8.182, 19.276], [0.242, 4.387, 18.957], [5.362, 6.352, 20.906], [4.888, 1.326, 18.738], [4.076, 4.464, 22.592], [8.155, 5.873, 20.155], [9.326, 4.469, 22.59], [2.822, 7.962, 24.177], [4.76, 9.718, 20.896], [10.122, 9.678, 20.711], [9.329, 7.961, 22.592], [1.304, 6.633, 17.137], [2.818, 0.962, 24.174], [6.597, 0.964, 22.788], [1.418, 6.178, 19.252], [0.236, 9.712, 23.072], [5.487, 6.213, 23.076], [4.01, 7.886, 20.412], [9.086, 7.799, 20.499], [9.323, 0.968, 22.589], [1.351, 4.464, 22.787], [9.362, 9.716, 24.54], [9.36, 2.716, 24.541], [4.888, 2.953, 16.042], [9.364, 6.213, 24.547], [7.606, 0.738, 19.394], [7.914, 6.662, 17.364], [0.956, 9.743, 18.578], [9.446, 4.418, 20.517], [6.601, 4.465, 22.786], [2.181, 0.562, 19.68], [0.11, 2.646, 20.941], [2.829, 6.162, 20.723], [4.072, 0.963, 22.591], [6.923, 6.213, 24.604], [4.113, 9.714, 24.549], [2.373, 9.895, 17.234], [6.547, 2.487, 19.253], [8.068, 0.964, 24.173], [10.07, 9.301, 16.982], [4.113, 6.211, 24.545], [8.072, 7.962, 24.176], [1.356, 7.963, 22.785], [2.819, 4.461, 24.175], [6.92, 2.715, 24.602], [6.603, 7.962, 22.787], [5.483, 2.714, 23.075], [6.922, 9.712, 24.602], [9.24, 1.074, 20.388], [-0.075, 1.132, 18.738], [5.484, 9.712, 23.076], [4.84, 7.565, 18.579], [7.394, 8.239, 19.733], [0.233, 2.714, 23.072], [3.982, 6.133, 15.928], [8.07, 4.464, 24.175], [1.347, 0.963, 22.785], [1.43, 2.597, 19.063], [0.235, 6.214, 23.076], [5.305, 2.681, 20.959], [6.594, 6.522, 18.98], [4.078, 7.969, 22.594], [4.11, 2.713, 24.544], [6.269, 0.287, 14.028], [3.223, 7.846, 16.9], [0.697, 5.312, 12.068], [3.966, 0.9, 16.771], [6.879, 3.941, 12.974], [10.285, 7.624, 18.903], [2.346, 8.139, 14.645], [6.203, 6.19, 16.037], [10.496, 3.063, 9.881], [8.768, 4.802, 15.302], [4.598, 8.068, 13.253], [6.395, 0.948, 16.199], [7.24, 3.082, 17.493], [2.851, 2.896, 20.452], [8.119, 2.952, 20.438], [2.326, 2.35, 17.314], [0.01, 2.97, 13.968], [1.376, 1.804, 12.358], [2.55, 3.826, 12.036], [1.424, 6.226, 14.065], [3.14, 4.249, 16.382], [9.974, 6.515, 15.07], [8.129, 10.386, 17.164], [2.846, 4.773, 18.623]]}, "run_times": ["melt and quench of 2 cells with the learned potential PET-MAD, 64 runs (168 atoms): 2,908 to 5,626 s each on 4 vCPUs (AMD EPYC, Intel Xeon).", "r²SCAN relaxation, 120 runs (168 atoms): 112 to 866 s each on 16 vCPUs (AMD EPYC, Intel Xeon).", "HSE06 single point, 4 runs (168 atoms): 666 to 1,757 s each on 16 vCPUs (AMD EPYC, Intel Xeon)."]}